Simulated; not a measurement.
{"formula": "YSCl", "space_group": "Pmmn", "property": "refractive index and optical absorption", "method": {"name": "r²SCAN+rVV10 by independent particles, moved to HSE06's gap, without excitons, local fields, phonons or spin–orbit coupling", "program": "dft", "known_error": "In our tests on 54 crystals with direct gaps over 1.2 eV, it missed the refractive index measured below the gap by 3% on average, while Abbe numbers were about a quarter too high, and absorption near the edge was often only half the measured."}, "notes": ["Local fields would lower the index and the absorption most for light polarised perpendicular to its layers. In our tests on four layered semiconductors, that index less the one within the layers was 0.2 to 0.6 too high, so a large birefringence may be half the real one, and a small one many times too small or of the wrong sign.", "The onsets share the error of HSE06's gap. In our tests on 150 semiconductors to which it gave 1 to 4 eV, HSE06 missed the measured gap by 0.3 eV on average, and was up to about 1 eV too narrow in ionic ones.", "The remaining notes are on the crystal's structure and ground state.", "The gap in r²SCAN+rVV10 is typically 20 to 30% too narrow, by our tests."], "values": {"refractive_index_at_long_wavelengths": 2.08, "electronic_permittivity": 4.31, "refractive_index_at_589_nm": 2.15, "refractive_index_at_589_nm_by_polarisation": {"along a": 2.14, "along b": 2.26, "along c": 2.05}, "birefringence_at_long_wavelengths": 0.164, "birefringence_at_589_nm": 0.206, "abbe_number": 19, "onset_of_direct_absorption_at_1_per_μm_eV": 4.37, "onset_above_band_gap_eV": 0.46, "onset_of_direct_absorption_at_10_per_μm_eV": 4.46, "direct_absorption_at_589_nm_per_μm": 0, "efficiency_of_an_ideal_solar_cell_0.5_μm_thick_by_direct_absorption_percent": 0.0}, "structure": {"origin_choice": 2, "cell": {"a": 3.998, "b": 5.345, "c": 7.439}, "sites": [["Y", "2a", 0.25, 0.25, 0.1566], ["S", "2b", 0.25, 0.75, 0.0961], ["Cl", "2b", 0.25, 0.75, 0.6071]], "relaxed_in": "r²SCAN+rVV10", "starting_structure": "a calculated one, made by putting other elements into a structure from the Materials Project or the Crystallography Open Database and relaxing it with the learned potential PET-OMat"}, "ground_state": {"method": "r²SCAN+rVV10", "program": "dft", "energy_above_hull_meV_per_atom": 13, "magnetic_order": "none"}, "notes_on_the_results": {"notes": ["Every transition is moved up by 0.66 eV, which makes the least direct gap 3.91 eV, as in HSE06. That is also its band gap, to within 0.02 eV.", "The transition across r²SCAN+rVV10's least direct gap, at Γ, is forbidden or nearly so: its Kane energy 2|p|²/m is under 0.01 eV. The first transition at that point whose mean Kane energy is 1 eV or more lies 0.49 eV higher.", "Direct absorption that is under 1 per μm, but can still matter in a thick piece, begins at the least direct gap of 3.91 eV.", "Some polarisation reaches 1 per μm at 4.36 eV, and at 4.47 eV all of them do, a spread of 0.12 eV. By axis, it is first reached at 4.36 eV along a, 4.40 eV along b and 4.47 eV along c.", "Up to 11 eV, the mean ε₂, smoothed by 0.1 eV, has peaks of 5.7 at 4.8 eV and 6.8 at 8.4 eV.", "The remaining notes are on the crystal's structure and ground state.", "The crystal lies 13 meV per atom above another structure of this formula, one built by analogy with a form of DySCl, in space group P2_1/c."]}, "run_times": {"this_property": ["HSE06 single point with band energies (6 atoms, 32 k-points, bands at 1 k-point): 4 s on 16 vCPUs (AMD EPYC).", "r²SCAN+rVV10 single point with independent-particle optics (6 atoms, 108 k-points, 64 bands, k·p interpolation between the k-points): 25 s on 4 vCPUs (AMD EPYC).", "r²SCAN+rVV10 single point with independent-particle optics (6 atoms, 108 k-points, 1 k-point for the optics, 24 empty bands): 9 s on 4 vCPUs (AMD EPYC).", "Together these used 3.3 vCPU-minutes."]}}